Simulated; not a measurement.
{"title": "A matched pair for the selective deposition of Ru: Ru(EtCp)₂, with BuPO₃H₂ as the inhibitor, on Ru(0001) and on ZrO₂", "precursor": "Ru(EtCp)₂ [bis(ethylcyclopentadienyl)ruthenium]", "inhibitor": "BuPO₃H₂ [butylphosphonic acid]", "co-reactant": "H₂ [hydrogen]", "series": ["Selective deposition: Ru(EtCp)₂ [bis(ethylcyclopentadienyl)ruthenium], after each inhibitor, on two surfaces. The first is bare Ru(0001), and the second is hydroxylated monoclinic ZrO₂(-111), with 4.5 bridging OH per nm²", "Selective deposition: Ru(EtCp)₂ [bis(ethylcyclopentadienyl)ruthenium], after BuPO₃H₂ [butylphosphonic acid], on two surfaces. The first is bare Ru(0001), and the second is each member in turn"], "method": "Plane-wave PAW DFT, on periodic slabs. Learned potentials quenched any glass and proposed the poses and paths, and r²SCAN+rVV10 refined the lowest, so it gives the structures, bond lengths and charges. The other functionals' energies are single points on those structures, with hybrids only where the slab has a gap. A lower pose or path may exist, and only a few sorts of first reaction were searched. On a layer those were up to three sorts at what is left of the surface, and one attack on the inhibitor.", "known_errors": "Such calculations failed our test of whether they predict a measured selectivity. A kinetic rule, which we fixed beforehand, turned their energies into a call of growth on one surface, on the other, or with no selectivity. It was right for 22 of 50 published cases (44%), where always saying “no selectivity” is right for 25. Of the 25 selective cases it got 6 and had 3 backwards, and it called 9 of the other 25 selective. Where all the functionals agreed it was right for 19 of 38. On 24 further cases it got 11, as does that same guess. This tests the slabs, the energies and that rule together, and says nothing of any one energy's accuracy. The simpler comparisons of rates that are given here weren't tested themselves, and neither they nor the methods' agreement should be read as a forecast of whether or where a film grows. Each surface is one small, ideal patch, which is taken to stay as it is. A rate is that of the most reactive site that was found, however scarce, so a face with few such sites can seem as reactive as one with many. Steps, grain boundaries, dirt, later reactions, the precursor's decomposition in the gas and the growth of nuclei are left out, so a ratio of first steps' rates isn't a film's selectivity. This method's transition states missed our check against measurements: r²SCAN+rVV10 put 18 of 19, mostly of small molecules on silicon and metals, lower against the gas than experiments do, and was off by 0.38 eV on average (76% of their mean size, or 3.7 decades in a rate at 250 °C), and rev-vdW-DF2 by 0.30 eV (59%). A second check judged r²SCAN+rVV10's mean errors by pass marks that we fixed beforehand. Its measurements are mostly of small molecules, and its desorptions mostly of weakly bound ones, near 200 K. The 55 free-energy barriers to desorption from metals were 22% off, mostly too high, which passes, but is no better than guessing one value for all (rev-vdW-DF2 was 30% off, mostly too low, and misses). Without Au and Ag r²SCAN+rVV10's error is 32%, which would miss. The 31 on bare oxides and graphite were 18% off, which passes (rev-vdW-DF2 was 29% off, and misses). The 20 prefactors of desorption were 1.5 decades off, mostly too high, which only just passes, but is no better than guessing one value for all. The 16 free-energy barriers to a first reaction on metals were 26% off, mostly too low, which misses (rev-vdW-DF2 was 26% off, mostly too low, and misses). The 14 free-energy barriers to a layer's decomposition on metals were 51% off, mostly too high, which misses, and is no better than guessing one value for all (rev-vdW-DF2 was 50% off, and misses). The worst was four times too high, in a perfect layer that left its fragments no free site, and 3 more layers gave no value. The 10 chances that a precursor reacts at a collision were 4.2 decades off, too high in 8, which misses, and is no better than guessing one value for all (rev-vdW-DF2 was 4.0 decades off, too high in 8, and misses). About half of those references are our estimates from the dose that saturates a face, whereas the calculation is for its best site. The 12 chances that H₂ or CH₄ reacts at a collision with a metal were 1.6 decades off, too high in 12, which passes (rev-vdW-DF2 was 1.0 decades off, too high in 10, and passes). The 43 full layers' densities were 27% off, which misses. On metals the outcome was right for 42 of 43 molecules that react on heating, and 18 of 27 that leave whole, which misses. Another 5 of its slowest cases hadn't ended. No rate was checked for a precursor of Mo, Ru or Hf, on a native oxide, or for any precursor on a layer.", "definitions": "Energies are electronic ones, in eV, with no zero-point term. A binding energy, a top and a reaction energy count from the surface and the molecule apart, and are negative where they lie lower. A reaction's top is its highest saddle, or what stands in for one, and its products may lie higher still. Its barrier is that top above the whole molecule's bound state, as it's given. No barrier was searched between that state and the gas or a path's start, so the desorption barrier is taken as the binding's size. A reaction's values are those of the site where its path was followed, and its product may lie lower at another. A table of the fastest reaction's rates takes each method's own fastest at each temperature. But on a layer each reaction's way in from the gas was followed too, and gives the top where it's the harder step. A layer's loss counts from the intact layer, with any co-reactant apart. It's that of one of the better-held molecules, so a weaker one may go sooner, and the last ones later. A method that has no value for it is given r²SCAN+rVV10's in the fates. Those and the uptakes are a freshly dosed layer's, before any co-reactant. A star marks what is bound to the surface, and ·H a molecule or ligand that has taken up a hydrogen.", "rates": {"about": "Rates are by transition-state theory, from each named method's energies on r²SCAN+rVV10's structures, with a value for each temperature. The spread is the range of the methods' logarithms. rev-vdW-DF2 and optB88-vdW are close kin, so their agreement shows little. Gases are ideal, with their translation, rigid rotation, symmetry number and spin. Calculated vibrations are r²SCAN+rVV10's harmonic ones, of the whole molecule and of the surface's light atoms that it engages. A small imaginary one counts as real, and any under 50 cm⁻¹ is raised to that. Estimated vibrations come from a rule of ours, which turns a gas's rigid motions into soft vibrations and is fitted to calculated ones, so their prefactors are only typical ones. On 919 calculated states, most of them outside that fit, it misses the free energy's thermal part by 12% on average (about 13-fold in a rate at 280 °C), and by far more with bulky ligands, so it's shifted to match a like calculated state where there is one. For a bulky precursor that is bonded or reacting on an insulator's layer, that shift instead comes from fits of ours to how tightly its structure is held, made on about 4,000 calculated states. With each face left out in turn, they miss those states' thermal part by 5% on average (about threefold in a rate at 250 °C). They're less sure in the most crowded states, and at a top that is no saddle. On a conductor's layer the same fits are used, and are less sure, since they were made on insulators. They're corrected there by half of their mean miss on the clean face, for that precursor or else for others. Every site is taken to cover 0.2 nm², to match the calculated one, to ignore its neighbours and to trap each molecule that strikes it while it's empty. Desorption follows from that by detailed balance. “At once” marks a constant over kT/h, about 10¹³ s⁻¹, where this theory fails and no spread is given. A reaction's rate is how fast an unreacted site is converted for good, if that were its only reaction. A product can fall back until its by-product leaves, or until a further step uses it up, which is assumed to take a second. Only the time that a site spends unreacted is counted, so a rate can exceed that step's. A reaction with no barrier, whose product lies below the bound molecule, is taken straight from the gas, with no wait as that molecule, so its rate is an upper limit. A layer's group that leaves as a molecule counts as lost only once it's in the gas. An H atom that splits off an arriving molecule on a metal is assumed not to return. The rate includes the wait for a molecule, so it can't exceed the collisions, and methods that all reach that limit may still differ on the barrier. Tunnelling, other conformers and a weakly bound molecule's free gliding are left out, so the spread isn't the whole error. These are single steps on an ideal face, and not rates of growth.", "celsius": [150, 250, 350], "pressures_Pa": {"precursor": 10, "inhibitor": 100, "co-reactant": 100}}, "surfaces": {"Ru(0001)": {"is": "bare Ru(0001)", "work_function_eV": {"r²SCAN+rVV10": 5.15}}, "ZrO₂": {"is": "hydroxylated monoclinic ZrO₂(-111), with 4.5 bridging OH per nm²", "note": "Every OH bridges two Zr, whereas half of those on the like face of HfO₂ are terminal, so the two differ in their sites as well as their cation.", "slab's_band_edges_from_the_vacuum_eV": {"r²SCAN+rVV10": {"highest_filled": -6.52, "lowest_empty": -2.09}, "HSE06-D3(BJ)": {"highest_filled": -7.22, "lowest_empty": -1.67}}}}, "precursor_on_the_clean_surfaces": {"Ru(0001)": {"doubts": ["Some of these results are doubtful; see the notes after them."], "whole_molecule": {"shortest_distances_Å": {"its Ru to the face's Ru": 2.56, "its C to the face's Ru": 2.14}, "its_most_stretched_bond": "Ru–C, by 114%", "bader_charge_of_the_bound_molecule_e": -0.38, "binding_energy_eV": {"r²SCAN+rVV10": -3.15, "rev-vdW-DF2": -2.7, "optB88-vdW": -2.62, "spread": "0.53 eV (17%)"}, "vibrations": "calculated", "desorption": {"log10_prefactor_per_second_at_250_C": 18.1, "log10_rate_constant_per_second": {"r²SCAN+rVV10": [-20.3, -13.0, -8.0], "rev-vdW-DF2": [-15.0, -8.6, -4.3], "optB88-vdW": [-14.0, -7.9, -3.7], "spread": [6.3, 5.1, 4.3]}}}, "fastest_reaction_by_r²SCAN+rVV10_at_250_C": {"equation": "Ru(EtCp)₂ → C₁₄H₁₇Ru* + H*, by C–H scission", "doubts": ["Its top is the highest structure on the lowest way through all that DFT's search calculated, and may be no true saddle.", "Some of these results are doubtful; see the notes after them."], "sort": "scission of one of its C–H bonds", "lengths_at_its_top_Å": {"C–H, parting": 1.44}, "bader_charge_of_the_gas's_atoms_at_its_end_e": -0.59, "vibrations": "calculated", "log10_prefactor_per_second_at_250_C": 13.0, "notes_on_the_results": {"doubts": ["An approximate top stands in for its transition state, so its rate is rough.", "On its path the molecule comes near its periodic image, so the values include that contact."]}}, "other_reactions": [{"equation": "Ru(EtCp)₂ → Ru(EtCp)* + EtCp*", "no_result": "DFT followed it, but its top, its product or its rate was unsound, so its values are left out. As calculated it wasn't clearly faster than those that are given, though it might be."}], "notes_on_the_results": {"doubts": ["The bound molecule comes within 2.3 Å of its periodic image, so its energy includes that contact.", "The bound molecule has a bond far longer than in the gas (Ru–C, by 114%), so it's only loosely called whole. Its binding, and the barriers that count from it, are those of a molecule that has already opened or partly come apart."]}}}, "inhibitor_on_the_clean_surfaces": {"Ru(0001)": {"whole_molecule": {"shortest_distances_Å": {"its O to the face's Ru": 2.14}, "bader_charge_of_the_bound_molecule_e": -0.06, "binding_energy_eV": {"r²SCAN+rVV10": -1.78, "rev-vdW-DF2": -1.46, "optB88-vdW": -1.57, "spread": "0.32 eV (18%)"}, "vibrations": "calculated", "desorption": {"log10_prefactor_per_second_at_250_C": 18.9, "log10_rate_constant_per_second": {"r²SCAN+rVV10": [-2.1, 2.0, 4.7], "rev-vdW-DF2": [1.8, 5.1, 7.3], "optB88-vdW": [0.4, 4.0, 6.4], "spread": [3.9, 3.1, 2.6]}}}, "fastest_reaction_by_r²SCAN+rVV10_at_250_C": {"equation": "BuPO₃H₂ → O₂P(OH)Bu* + H*, by O–H scission", "sort": "scission of its O–H bond", "lengths_at_its_top_Å": {"O–H, parting": 1.25}, "bader_charge_of_the_gas's_atoms_at_its_end_e": -0.94, "vibrations": "calculated", "log10_prefactor_per_second_at_250_C": 12.6}, "other_reactions": [{"equation": "BuPO₃H₂ → C₄H₁₀O₃P* + H*, by C–H scission", "doubts": ["Some of these results are doubtful; see the notes after them."], "notes_on_the_results": {"doubts": ["On its path the molecule comes near its periodic image, so the values include that contact.", "Its reaction energy is that of a lower form of the product, to which no way was calculated."]}}]}, "ZrO₂": {"cell": "1.33 nm², 126 atoms before the gas, 1×1 k-points and 540 eV", "doubts": ["Some of these results are doubtful; see the notes after them."], "whole_molecule": {"shortest_distances_Å": {"its O to the face's Zr": 2.14, "its H to the face's O": 1.39}, "its_most_stretched_bond": "O–H, by 12%", "bader_charge_of_the_bound_molecule_e": -0.06, "binding_energy_eV": {"r²SCAN+rVV10": -2.47, "rev-vdW-DF2": -2.23, "optB88-vdW": -2.44, "HSE06-D3(BJ)": -2.69, "ωB97M-V": -2.45, "spread": "0.46 eV (19%)"}, "vibrations": "calculated", "desorption": {"log10_prefactor_per_second_at_250_C": 20.4, "log10_rate_constant_per_second": {"r²SCAN+rVV10": [-8.8, -3.2, 0.6], "rev-vdW-DF2": [-5.9, -0.9, 2.5], "optB88-vdW": [-8.4, -2.9, 0.9], "HSE06-D3(BJ)": [-11.5, -5.4, -1.2], "ωB97M-V": [-8.5, -3.0, 0.8], "spread": [5.6, 4.5, 3.7]}}}, "fastest_reaction_by_r²SCAN+rVV10_at_250_C": {"equation": "OH* + BuPO₃H₂ → O₂P(OH)Bu* + H₂O", "doubts": ["Some of these results are doubtful; see the notes after them."], "sort": "condensation of its O–H with the face's O–H group", "reaction_energy_with_the_by_product_in_the_gas_eV": {"r²SCAN+rVV10": -1.51, "rev-vdW-DF2": -1.35, "optB88-vdW": -1.53, "HSE06-D3(BJ)": -1.77, "ωB97M-V": -1.6, "spread": "0.42 eV (28%)"}, "the_same_with_the_product_settled_to_a_lower_form_which_the_rates_do_not_use_eV": {"r²SCAN+rVV10": -1.85, "rev-vdW-DF2": -1.64, "optB88-vdW": -1.81, "HSE06-D3(BJ)": -2.11, "ωB97M-V": -1.98, "spread": "0.47 eV (25%)"}, "desorption_barrier_of_the_by_product_eV": {"r²SCAN+rVV10": 1.4, "rev-vdW-DF2": 1.22, "optB88-vdW": 1.26, "HSE06-D3(BJ)": 1.32, "ωB97M-V": 1.37, "spread": "0.18 eV (13%)"}, "vibrations": "calculated and estimated", "notes_on_the_results": {"doubts": ["No barrier was found on the path to its product, so its rate is an upper limit."]}}, "other_reactions": [{"equation": "BuPO₃H₂ → O₂P(OH)Bu* + H*, by O–H scission", "doubts": ["Some of these results are doubtful; see the notes after them."], "notes_on_the_results": {"doubts": ["At 250 °C its product mostly falls back.", "Another proposed path, which might be lower, came to nothing in DFT.", "Its product is only a shoulder just past the saddle, and no settled form of it was found."]}}], "notes_on_the_results": {"doubts": ["The face has rearranged under the bound molecule, in that 1 of its Zr–O bonds parted. The binding includes that, and no barrier to it was searched for."]}}}, "inhibitor_layers": {"Ru(0001)": {"form": "a layer of PC₄H₁₀O₃ from BuPO₃H₂, held by O–Ru bonds (BuPO₃H₂ → PC₄H₁₀O₃* + ½ H₂)", "molecules_in_the_cell": 9, "molecules_per_nm2": 5.7, "height_Å": 8.9, "bonds_to_the_face": {"O–Ru": {"for_each_molecule": 2.3, "mean_Å": 2.16}}, "share_of_the_face_hidden_from_above": 1.0, "widest_opening_from_above_Å": 0.0, "widest_opening_with_one_missing_Å": 2.2, "loss_by_heat": {"equation": "2 PC₄H₁₀O₃* → P₂C₈H₁₈O₅* + H₂O*", "doubts": ["An acid's layer on a metal may also decompose by C–H scission, which wasn't searched, and so may go far sooner than this.", "Some of these results are doubtful; see the notes after them."], "vibrations": "calculated and estimated", "notes_on_the_results": {"doubts": ["By r²SCAN+rVV10 at 250 °C its product mostly falls back, so its rate of crossing is an upper limit on its decomposing by this path.", "Bonds other than its own changed too, and the energies include that.", "In 2 PC₄H₁₀O₃* → P₂C₈H₁₈O₅* + H₂O* nothing was followed to the gas. Its products lie where the path ended, which may be far above their lowest places. So the molecule may decompose nearly as fast as it crosses that top."]}}}, "ZrO₂": {"form": "a layer of PC₄H₁₀O₃ from BuPO₃H₂, held by O–Zr bonds, in place of some of the face's OH (BuPO₃H₂ + OH* → PC₄H₁₀O₃* + H₂O)", "height_Å": 6.8, "bonds_to_the_face": {"O–Zr": {"for_each_molecule": 2.5, "mean_Å": 2.25}, "P–Zr": {"for_each_molecule": 0.2, "mean_Å": 2.89}}, "hydrogen_bonds": {"the face's O–H to its O": {"for_each_molecule": 0.2, "mean_Å": 2.28}}, "share_of_the_face_hidden_from_above": 0.98, "widest_opening_from_above_Å": 0.8, "widest_opening_with_one_missing_Å": 1.2, "face's_protons_left_in_the_cell": {"O–H": 1}, "loss_by_H₂": {"equation": "C₄H₁₀O₃P* + H₂ → BuPO₃H₂ + H*", "doubts": ["Where a top has no imaginary vibration, its softest one is taken as the reaction's.", "Some of these results are doubtful; see the notes after them."], "reaction_energy_with_the_by_product_in_the_gas_eV": {"r²SCAN+rVV10": 3.4, "rev-vdW-DF2": 3.09, "optB88-vdW": 3.48, "HSE06-D3(BJ)": 3.45, "ωB97M-V": 3.53, "spread": "0.44 eV (13%)"}, "vibrations": "calculated", "log10_rate_per_molecule_per_second": {"r²SCAN+rVV10": [-30.1, -23.6, -19.3], "rev-vdW-DF2": [-28.2, -22.2, -18.2], "optB88-vdW": [-30.7, -23.3, -18.9], "HSE06-D3(BJ)": [-30.4, -23.2, -18.9], "ωB97M-V": [-32.3, -25.5, -21.0], "spread": [4.1, 3.3, 2.8]}, "notes_on_the_results": {"doubts": ["Its top has no imaginary vibration among the atoms that were moved, so it's very flat, or needs more of the face to move.", "Its saddle is very loose, or another motion's."]}}}}, "precursor_on_a_full_layer": {"Ru(0001)": {"cell": "1.57 nm², with 262 atoms in the slab and its layer, 2×2 k-points and a cutoff of 540 eV", "not_searched": ["The clean face's reaction Ru(EtCp)₂ → Ru(EtCp)* + EtCp* wasn't searched here."], "whole_molecule": {"shortest_distances_Å": {"its H to an inhibitor's H": 2.27}, "height_of_its_Ru_above_the_undisturbed_layer's_highest_heavy_atom_Å": 2.6, "bader_charge_of_the_bound_molecule_e": 0.01, "binding_energy_eV": {"r²SCAN+rVV10": -0.67, "rev-vdW-DF2": -0.6, "optB88-vdW": -0.89, "spread": "0.29 eV (43%)"}, "vibrations": "estimated", "desorption": {"log10_prefactor_per_second_at_250_C": 18.2, "log10_rate_constant_per_second": {"r²SCAN+rVV10": [10.3, 11.8, 12.8], "rev-vdW-DF2": [11.1, 12.5, "at once"], "optB88-vdW": [7.6, 9.7, 11.0], "spread": [3.5, 2.8, null]}}}, "notes_on_the_results": {"doubts": ["The search met a form of the layer that lies 0.36 eV below the one that it was given, and its energies count from that."]}}, "ZrO₂": {"cell": "1.33 nm², with 222 atoms in the slab and its layer, 1×1 k-points and a cutoff of 540 eV", "not_searched": ["The clean face's reaction Ru(EtCp)₂ → Ru(EtCp)* + EtCp* wasn't searched here."], "whole_molecule": {"shortest_distances_Å": {"its C to an inhibitor's H": 2.61}, "height_of_its_Ru_above_the_undisturbed_layer's_highest_heavy_atom_Å": 0.9, "bader_charge_of_the_bound_molecule_e": 0.01, "binding_energy_eV": {"r²SCAN+rVV10": -0.81, "rev-vdW-DF2": -0.71, "optB88-vdW": -1.09, "HSE06-D3(BJ)": -0.78, "ωB97M-V": -0.98, "spread": "0.38 eV (47%)"}, "vibrations": "estimated", "desorption": {"log10_prefactor_per_second_at_250_C": 18.2, "log10_rate_constant_per_second": {"r²SCAN+rVV10": [10.0, 11.6, 12.6], "rev-vdW-DF2": [11.1, 12.5, "at once"], "optB88-vdW": [6.6, 8.8, 10.3], "HSE06-D3(BJ)": [10.2, 11.8, 12.8], "ωB97M-V": [7.9, 9.9, 11.2], "spread": [4.5, 3.7, null]}}}, "fastest_reaction_by_r²SCAN+rVV10_at_250_C": {"equation": "[C₄H₁₀O₃P]H* + Ru(EtCp)₂ → [C₄H₁₀O₃P]Ru(EtCp)* + EtCpH, where the inhibitor's group is in square brackets", "sort": "an attack at the inhibitor's own O–H", "lengths_at_its_top_Å": {"O–H, parting": 1.22, "H–C, forming": 1.37, "Ru–O, forming": 2.33}, "reaction_energy_with_the_by_product_in_the_gas_eV": {"r²SCAN+rVV10": 2.38, "rev-vdW-DF2": 2.63, "optB88-vdW": 2.33, "HSE06-D3(BJ)": 2.48, "ωB97M-V": 2.28, "spread": "0.35 eV (15%)"}, "desorption_barrier_of_the_by_product_eV": {"r²SCAN+rVV10": 1.0, "rev-vdW-DF2": 1.02, "optB88-vdW": 1.27, "HSE06-D3(BJ)": 0.85, "ωB97M-V": 0.94, "spread": "0.42 eV (42%)"}, "vibrations": "estimated", "log10_prefactor_per_second_at_250_C": 11.7, "notes_on_the_results": {"doubts": ["The search met a form of the layer that lies 0.27 eV below the one that it was given, and its energies count from that."]}}, "notes_on_the_results": {"doubts": ["The search met a form of the layer that lies 0.27 eV below the one that it was given, and its energies count from that."]}}}, "precursor_on_a_layer_with_one_molecule_missing": {"Ru(0001)": {"cell": "1.57 nm², with 244 atoms in the slab and its layer, 2×2 k-points and a cutoff of 540 eV", "not_searched": ["The clean face's reaction Ru(EtCp)₂ → Ru(EtCp)* + EtCp* wasn't searched here."], "whole_molecule": {"shortest_distances_Å": {"its H to an inhibitor's H": 2.12}, "height_of_its_Ru_above_the_undisturbed_layer's_highest_heavy_atom_Å": 2.4, "bader_charge_of_the_bound_molecule_e": 0.01, "binding_energy_eV": {"r²SCAN+rVV10": -0.71, "rev-vdW-DF2": -0.67, "optB88-vdW": -0.95, "spread": "0.28 eV (39%)"}, "vibrations": "estimated", "desorption": {"log10_prefactor_per_second_at_250_C": 18.2, "log10_rate_constant_per_second": {"r²SCAN+rVV10": [11.1, 12.5, "at once"], "rev-vdW-DF2": [11.5, 12.8, "at once"], "optB88-vdW": [8.2, 10.2, 11.4], "spread": [3.3, 2.6, null]}}}, "fastest_reaction_by_r²SCAN+rVV10_at_250_C": {"equation": "Ru(EtCp)₂ → C₁₄H₁₇Ru* + H*, by C–H scission", "doubts": ["Some of these results are doubtful; see the notes after them."], "sort": "scission of one of its C–H bonds", "lengths_at_its_top_Å": {"C–H, parting": 1.73}, "reaction_energy_eV": {"r²SCAN+rVV10": 1.35, "rev-vdW-DF2": 1.61, "optB88-vdW": 1.23, "spread": "0.38 eV (28%)"}, "vibrations": "estimated", "log10_prefactor_per_second_at_250_C": 11.3, "notes_on_the_results": {"doubts": ["By r²SCAN+rVV10 at 250 °C its H could return within a second, so its rate holds only if that H is carried off.", "The search met a form of the layer that lies 0.59 eV below the one that it was given, and its energies count from that."]}}, "notes_on_the_results": {"doubts": ["The search met a form of the layer that lies 0.59 eV below the one that it was given, and its energies count from that."]}}, "ZrO₂": {"cell": "1.33 nm², with 206 atoms in the slab and its layer, 1×1 k-points and a cutoff of 540 eV", "not_searched": ["The clean face's reaction Ru(EtCp)₂ → Ru(EtCp)* + EtCp* wasn't searched here."], "whole_molecule": {"shortest_distances_Å": {"its H to an inhibitor's H": 2.05}, "height_of_its_Ru_above_the_undisturbed_layer's_highest_heavy_atom_Å": 0.6, "bader_charge_of_the_bound_molecule_e": 0.02, "binding_energy_eV": {"r²SCAN+rVV10": -0.97, "rev-vdW-DF2": -0.9, "optB88-vdW": -1.29, "HSE06-D3(BJ)": -0.97, "ωB97M-V": -1.12, "spread": "0.39 eV (40%)"}, "vibrations": "estimated", "desorption": {"log10_prefactor_per_second_at_250_C": 18.2, "log10_rate_constant_per_second": {"r²SCAN+rVV10": [8.0, 10.0, 11.3], "rev-vdW-DF2": [8.9, 10.7, 11.9], "optB88-vdW": [4.2, 6.9, 8.7], "HSE06-D3(BJ)": [8.0, 10.0, 11.3], "ωB97M-V": [6.2, 8.5, 10.1], "spread": [4.7, 3.8, 3.2]}}}, "notes_on_the_results": {"doubts": ["The search met a form of the layer that lies 0.92 eV below the one that it was given, and its energies count from that."]}}}, "comparison": {"about": "These are calculated steps on ideal slabs, and no forecast of whether or where a film grows, even where the methods agree. A rule that we built on such steps called 22 of 50 published cases of selective deposition rightly (44%), where always saying “no selectivity” gets 25. What follows comes from the same states as the rates above. The precursor's uptake is how often an empty site gains it for at least a second. Where the bound molecule stays that long, every collision is assumed to count, less any that a calculated saddle before that state turns back. Otherwise it's the collisions times the chance of its likeliest reaction that leaves its central atom there. It has a range where a product can fall back or carry that atom off, or where the whole molecule, if it ignored its neighbours, would fill most sites but leaves within a second, as the further step that uses that state up takes a second or no time. Where r²SCAN+rVV10 has a by-product leave within that second, its calculated exit is the further step, and gives no range. By our own criterion the inhibitor stays where a lone molecule takes the layer's form within 100 s at 100 Pa, and then can't return to the gas within a second. A form that loses an H to a metal, or an acidic one to a bare metallic nitride's N or a metal's adsorbed O (whose hop to the metal is assumed), stays instead unless it's over 0.2 eV uphill in free energy, with that H adsorbed or gone as H₂ at 0.1 Pa, and always where we lack the H's energy. The layer is then taken to be complete, unless heat removes one of its molecules, or takes one over the top of a scission on a metal (other than a β hydrogen's), within a second, which may only thin it, and the precursor then has no rate. Nor has it where a form that wouldn't last crosses such a top, or loses one of two fragments other than H, sooner than it returns to the gas. Otherwise, where no form stays the surface is taken to be clean, though a few molecules may still break there, and where only another form does, whose layer wasn't calculated, the precursor has no rate. A layer is full by our own cut-off on what a further molecule gains, and a missing molecule's site is as it was before the inhibitor came. Further bonds, cross-links and reactions of a molecule's leftover ligands are left out, and only a few sorts of loss were searched. A form that has given off a by-product is assumed not to return, though on a hydroxylated oxide it might, by taking a neighbouring OH's proton.", "the_inhibitor's_fate": {"Ru(0001)": {"note": "These leave out a possible way of decomposing, which wasn't searched.", "rev-vdW-DF2": ["stays", "stays", "thins or decomposes"], "optB88-vdW": ["stays", "stays", "thins or decomposes"]}, "ZrO₂": {"note": "These leave out its decomposition, which has no calculated rate.", "r²SCAN+rVV10": ["stays", "stays unless it decomposes", "stays unless it decomposes"], "rev-vdW-DF2": ["stays", "stays unless it decomposes", "stays unless it decomposes"], "optB88-vdW": ["stays", "stays", "stays unless it decomposes"], "HSE06-D3(BJ)": ["stays", "stays", "stays unless it decomposes"], "ωB97M-V": ["stays", "stays", "stays unless it decomposes"]}}, "log10_of_the_precursor's_uptake_on_Ru(0001)_over_that_on_ZrO₂": {"without the inhibitor": {"r²SCAN+rVV10": [15.7, 13.8, 12.5], "rev-vdW-DF2": [16.9, 14.8, 13.3], "optB88-vdW": [12.7, 11.4, 10.4], "spread": [4.2, 3.4, 2.9]}}, "at_250_C": {"the inhibitor": "By r²SCAN+rVV10, on Ru(0001) the inhibitor stays, and on ZrO₂ it stays unless it decomposes. On Ru(0001) the layer may decompose far sooner than calculated, by a scission that wasn't searched. On Ru(0001) no rate is given for the layer's loss by H₂. On ZrO₂ no path was found for a loss by heat (BuPO₃H₂* → BuPO₃H₂), but its energy is only +2.3 eV, so heat may thin the layer. On ZrO₂ no rate is given for the layer's loss by heat. The film's own surface is like Ru(0001), so in this model further doses of the inhibitor would fare on the film as they do there.", "without the inhibitor": "By r²SCAN+rVV10, on Ru(0001) the precursor binds by 3.2 eV and stays, and is assumed to be taken up at every collision, which is an upper limit, as any barrier on its way in is left out. On Ru(0001) its bound state already has a bond far longer than in the gas, and so is partly reacted. On ZrO₂ the precursor is taken up by reacting (O–H* + Ru(EtCp)₂ → O–Ru(EtCp)* + EtCpH), at about 10^-10 s⁻¹. On ZrO₂ part of that reaction's way has no calculated top, so the rate may be too high. Its calculated uptake is at least tenfold faster on Ru(0001) by all 3 methods."}}, "run_times": {"about": "Measured hours of all the calculations that this pair draws on, most of which other records share. A card is a GPU.", "programs": ["dft", "dft", "PET-MAD-S 1.6.0", "dft-python", "simple-dftd3 1.7"], "r²SCAN+rVV10": {"core_hours": 2844.5, "card_hours": 0.26}, "rev-vdW-DF2": {"core_hours": 331.83}, "optB88-vdW": {"core_hours": 316.98}, "HSE06-D3(BJ)": {"core_hours": 86.87, "card_hours": 0.21}, "ωB97M-V": {"core_hours": 296.48, "card_hours": 0.58}, "searches, and other runs": {"core_hours": 1597.02, "card_hours": 0.34}}}